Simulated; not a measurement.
{"material": "amorphous Sn₄₅In₃₂Ga₂₃ oxide", "nominal_atomic_percent": {"Ga": 8.44, "In": 11.74, "O": 63.3, "Sn": 16.51}, "how_its_cells_were_made": "The learned potential PET-MAD-S 1.6 cooled 6 melts of about 99 atoms (starting temperature 3600 to 4300 K) at 79 to 240 K/ps, with its pressure corrected to DFT's, to 45% of their starting temperature, and then to 300 K in a few ps. VASP, in r²SCAN+rVV10 without spin, then relaxed each glass's atoms and volume at 0 K. Springs kept the hot anions from pairing. So fast a quench leaves more disorder than a real glass has, and the composition may really crystallise or unmix.", "cell": "Number 4 of 6. One cell's values scatter about the glass's.", "atoms_in_the_cell": {"Ga": 8, "In": 12, "O": 64, "Sn": 17}, "structure": {"method": "A learned potential's quench, last relaxed in r²SCAN+rVV10 by our DFT code.", "cubic_cell_side_angstrom": 10.998, "positions_angstrom": {"Ga": [[2.39, 8.67, 3.03], [5.8, 9.21, 8.78], [8.85, 5.14, 4.01], [0.36, 4.39, 4.38], [0.01, 7.46, 4.97], [0.1, 1.29, 5.42], [4.67, 6.88, 1.96], [3.13, 4.34, 1.72]], "In": [[8.73, 0.42, 7.97], [6.13, 6.29, 5.75], [1.63, 3.85, 10.22], [10.21, 2.22, 2.27], [1.7, 7.34, 0.16], [6.47, 2.59, 8.97], [10.35, 9.68, 2.02], [6.22, 3.27, 4.34], [2.35, 9.76, 5.84], [8.68, 3.31, 6.49], [5.62, 0.53, 6.5], [5.14, 9.31, 0.45]], "O": [[8.38, 3.43, 0.57], [4.75, 2.15, 5.38], [9.89, 10.19, 0.0], [2.16, 0.39, 10.55], [1.79, 8.04, 6.91], [6.66, 9.82, 7.32], [6.42, 2.86, 2.35], [2.82, 3.97, 6.09], [10.87, 7.82, 10.02], [7.48, 4.69, 5.3], [7.53, 5.68, 2.66], [5.94, 8.23, 2.29], [9.99, 4.64, 5.55], [1.19, 6.0, 4.77], [2.3, 2.44, 8.72], [0.0, 4.66, 9.31], [1.02, 8.92, 4.37], [4.64, 1.8, 8.14], [10.15, 4.19, 2.94], [10.32, 0.66, 3.89], [6.29, 10.98, 4.5], [3.82, 7.69, 0.57], [7.39, 6.9, 7.28], [5.82, 2.95, 10.9], [7.33, 0.89, 9.92], [1.07, 8.49, 1.75], [3.26, 7.01, 3.21], [5.05, 5.06, 4.5], [9.81, 1.64, 9.29], [4.78, 5.08, 1.85], [5.8, 0.06, 1.51], [3.39, 10.07, 1.82], [2.91, 5.22, 8.78], [0.04, 2.59, 0.26], [10.22, 7.95, 6.57], [3.69, 9.45, 4.29], [4.56, 10.3, 9.67], [3.82, 10.45, 7.14], [1.88, 0.8, 5.73], [6.13, 5.82, 10.8], [10.07, 1.77, 6.78], [8.06, 2.25, 4.62], [3.52, 1.28, 3.18], [8.73, 9.54, 3.34], [9.2, 9.34, 8.44], [2.69, 4.09, 3.49], [6.89, 8.92, 10.27], [8.11, 4.0, 8.59], [9.02, 8.02, 1.31], [0.93, 10.61, 8.48], [4.03, 6.72, 6.25], [8.54, 0.95, 2.05], [8.55, 6.52, 9.71], [8.8, 10.45, 5.97], [0.6, 0.51, 1.64], [2.86, 2.77, 0.79], [5.17, 7.46, 8.65], [2.28, 8.18, 9.35], [7.24, 1.73, 7.19], [5.59, 4.49, 7.96], [7.16, 7.92, 4.89], [0.89, 2.65, 4.37], [9.56, 6.9, 3.93], [1.96, 5.33, 0.69]], "Sn": [[0.36, 8.63, 8.28], [9.56, 3.58, 9.97], [7.06, 1.52, 0.81], [6.63, 4.48, 1.13], [3.73, 3.64, 7.83], [2.54, 0.91, 1.44], [8.25, 8.61, 6.55], [4.84, 10.65, 3.23], [6.82, 5.96, 8.98], [8.88, 8.36, 10.35], [3.29, 7.07, 8.09], [3.09, 0.45, 8.75], [7.87, 7.75, 2.94], [0.12, 0.6, 10.36], [8.33, 0.33, 4.16], [2.86, 2.39, 4.76], [3.18, 5.67, 4.75]]}}, "density": {"method": "The volume that VASP's r²SCAN+rVV10 gave after the learned potential's quench.", "known_error": "It was 4% from the measured density (root mean square) in 45 oxide glasses and dense films.", "g_per_cm3": 6.21}, "thermal_conductivity": {"method": "Calculated by the harmonic theory of Allen and Feldman, in r²SCAN+rVV10 without spin, by our plane-wave PAW DFT code. That relaxed the cell's atoms again at its volume, to 0.003 eV/Å, and found its force constants by perturbation theory, at 500 eV and Γ. They were interpolated to 4×4×4 wavevectors, with the long-ranged forces of the Born charges. A mode's diffusivity sums its couplings to the others by the heat flux, and we gave that sum's delta function a Gaussian's standard deviation of 1 meV, which is four spacings of the lower half of the modes. The modes have Bose–Einstein statistics, and the structure is frozen at every temperature. Anharmonicity, the long free paths of sound waves, any electrons' heat and a film's interfaces are left out.", "known_error": "It usually reads low, and it failed its check on films. For about 55 bulk oxide glasses at room temperature, it gave a median 0.8 of the measured value, and 0.65 to 1.1 for eight in ten. About a quarter of those were measured as diffusivities, which we multiplied by our own heat capacities. For 19 oxide and nitride films the median was 0.8 too, but that range was 0.5 to 1.6, and it predicted the changes between one laboratory's films no better than assuming none. In–Zn and In–Ga–Zn oxides read 0.45 to 0.75, and no oxide of Hf or Zr could be checked. Other temperatures are nearly unchecked, and the cold values can be much lower still, as Si₃N₄'s was at 100 K.", "at_300_k_w_per_m_k": 0.748, "along_x_y_and_z_at_300_k_w_per_m_k": [0.773, 0.723, 0.748], "by_temperature_w_per_m_k": {"100 K": 0.421, "150 K": 0.552, "200 K": 0.641, "250 K": 0.704, "300 K": 0.748, "400 K": 0.803, "500 K": 0.833, "600 K": 0.851}}, "dielectric_response": {"method": "Perturbation theory in r²SCAN+rVV10 by our DFT code, on a shifted 2×2×2 mesh, with the ions' part from the harmonic modes at Γ. One soft mode can dominate that part in a cell.", "known_error": "These weren't themselves checked against measurements. In 356 oxide cells both constants were a median 2% above those of a method in VASP, whose static constant erred by about 25% against measured oxides. That one was 1.6 to 1.8 times too high for five of nine films with much La or Zr, and only 0.4 to 0.6 of the four highest measured constants, those of Nb₂O₅, SrTa₂O₆, LaLuO₃ and a bismuth borate.", "electronic_dielectric_constant": 4.14, "static_dielectric_constant": 13.7, "mean_born_charges_e": {"Ga": 2.93, "In": 3.29, "O": -2.05, "Sn": 4.03}}, "notes_on_the_results": {"remarks": ["1 of the 6 melts showed Bragg peaks at first, and ended amorphous only when cooled again, faster."]}, "run_times": ["r²SCAN+rVV10 relaxation, perturbation theory with a field and Allen–Feldman sums in our DFT code (101 atoms): 704 s on 16 vCPUs (AMD EPYC)."]}